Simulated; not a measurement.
{"formula": "Na3BiCl6", "space_group": "C2", "property": "relaxed structure and formation energy", "method": {"name": "r²SCAN+rVV10", "program": "dft"}, "notes": ["A learned potential took the relaxation's first steps, and DFT finished it. No distortion of lower symmetry was looked for, except any that an order of spins or orbitals brings, so the crystal may be unstable against one.", "The values with spin–orbit coupling rest on a further run, with no atom moved. All the others leave it out. In our tests on four compounds of Pb, formation energies lay 0.12 eV per atom below measured enthalpies on average without the coupling, and 0.03 below with it.", "The hull is built from a list of measured and predicted phases of these elements, in the same method. Most of those were relaxed by a learned potential and then loosely by DFT, which in a few left the potential's cell as it was.", "Without spin–orbit coupling, which lowers free atoms of Tl, Pb, Bi and Po, the cohesive energy is too high.", "A label such as Na1 counts that element's sites, in the structure's order.", "The formation energy is relative to bcc Na, rhombohedral Bi and Cl₂ molecules.", "Without spin–orbit coupling, the gap in r²SCAN+rVV10 of a compound of Pb, Bi or Po can be far wider than the real one, as it is in PbTe and Bi₂Te₃.", "With spin–orbit coupling a gap in r²SCAN+rVV10 is usually too narrow, so it needn't be nearer the real one than the gap without."], "structure": {"cell": {"a": 6.966, "b": 11.982, "c": 6.775, "beta": 110.5}, "sites": [["Na", "2a", 0, 0, 0], ["Na", "2a", 0, 0.3293, 0], ["Na", "2b", 0, 0.8342, 0.5], ["Bi", "2a", 0, 0.6597, 0], ["Cl", "4c", 0.2336, 0.823, 0.2398], ["Cl", "4c", 0.2418, 0.6675, 0.7604], ["Cl", "4c", 0.2502, 0.4942, 0.2363]], "relaxed_in": "r²SCAN+rVV10", "before_relaxation": {"source": "a guess, made by putting other elements into another crystal's structure, and relaxing or resizing it with learned potentials", "space_group": "C2", "cell": {"a": 7.05, "b": 11.989, "c": 6.955, "beta": 110.38}, "sites": [["Na", "2a", 0, 0, 0], ["Na", "2a", 0, 0.3285, 0], ["Na", "2b", 0, 0.8349, 0.5], ["Bi", "2a", 0, 0.6595, 0], ["Cl", "4c", 0.2303, 0.8222, 0.2357], ["Cl", "4c", 0.2397, 0.6678, 0.7657], ["Cl", "4c", 0.2499, 0.4933, 0.2296]]}}, "values": {"formation_energy_eV_per_atom": -1.773, "energy_above_hull_meV_per_atom": 8, "cohesive_energy_eV_per_atom": 3.15, "band_gap_eV": 4.41, "gap_is_direct": false, "least_direct_gap_eV": 4.44, "density_g_per_cm3": 3.08, "volume_Å3_per_atom": 26.48, "magnetic_order": "none", "formation_energy_with_spin_orbit_eV_per_atom": -1.728, "band_gap_with_spin_orbit_eV": 3.37, "least_direct_gap_with_spin_orbit_eV": 3.42, "dimensions_of_bonding": 3, "is_polar": true, "nearest_neighbours_Å": {"Bi–Cl": 2.7, "Na–Cl": 2.75}, "neighbours": {"Na1, Na2 and Na3": "6 Cl at 2.75 to 2.86 Å [NaCl₆ octahedron, angles 82 to 95°]", "Bi": "6 Cl (2 at 2.70, 2 at 2.72 and 2 at 2.75 Å) [BiCl₆ octahedron, angles 87 to 94°]", "Cl1 and Cl2": "1 Bi at 2.70 to 2.72 Å and 3 Na at 2.75 to 2.86 Å", "Cl3": "3 Na (2 at 2.75 and 1 at 2.78 Å) and 1 Bi at 2.75 Å"}, "shortest_distances_of_other_pairs_Å": {"Na–Na": 3.92, "Na–Bi": 3.96}, "lowest_mixture_of_other_formulas": [{"formula": "NaBiCl4", "space_group": "P-1", "share_of_atoms": 0.6, "formation_energy_eV_per_atom": -1.537, "structure_is_from": "our own calculations"}, {"formula": "NaCl", "space_group": "Fm-3m", "share_of_atoms": 0.4, "formation_energy_eV_per_atom": -2.147, "structure_is_from": "the Materials Project"}], "energy_above_that_mixture_meV_per_atom": 8}, "notes_on_the_results": {"notes": ["Through their 6 Cl, Na1 and Na2 each share edges with 5 Na and 3 Bi, and corners with 2 Na (Na–Cl–Na 174 to 176°). Through its 6 Cl, Na3 shares edges with 4 Na and 2 Bi, and corners with 4 Na (Na–Cl–Na 174 to 176°) and 2 Bi. Through its 6 Cl, Bi shares edges with 8 Na, and corners with 2 Na.", "Another structure of this formula, one from Alexandria in space group P2_1/c, lies 1 meV per atom above the crystal, which counts as a tie, and its volume is about 6% smaller.", "The relaxed crystal is itself among the listed phases, one built by analogy with a form of Na₃GdI₆.", "No moments survive from a start with parallel spins.", "The band gap is indirect, from a point near k = (0.22, 0.07, 0.28) to the zone-boundary point k = (0, 0, 0.5). At their nearest, the two edges' k-points lie 0.25 Å⁻¹ apart. The least direct gap lies at the zone-boundary point k = (0, 0, 0.5). Here k is in the reciprocal axes of the conventional cell."], "on_the_method": {"known_error": "On compounds with a large volume per atom in our tests, it missed measured formation enthalpies by 0.06 eV per atom and volumes by 1.7% on average. Its competing phases and elements may have used any of our builds. Put on one zero, their energies agreed within 0.13 meV per atom in nine of ten, but about one magnetic run in fifty ended in another state."}}, "run_times": {"relaxation_and_ground_state": ["The learned potential PET-MAD, first guess at the structure, which DFT may not use (10 atoms): 10 s on 4 vCPUs (AMD EPYC).", "r²SCAN+rVV10 single point, 2 runs (10 atoms): 14 s (3×3×3 k-mesh) and 28 s (36 k-points, spin-polarised) on 4 vCPUs (Intel Xeon).", "r²SCAN+rVV10 single point (10 atoms, 180 k-points): 13 s on 16 vCPUs (Intel Xeon).", "r²SCAN+rVV10 relaxation (10 atoms, 36 k-points, 6 steps): 6 s on 16 vCPUs (AMD EPYC).", "r²SCAN+rVV10 single point with band energies (10 atoms, 36 k-points, bands at 70 k-points): 10 s on 16 vCPUs (Intel Xeon).", "r²SCAN+rVV10 single point with band energies, 2 runs (10 atoms, 36 k-points): 19 s (bands at 22 k-points) and 20 s (bands at 17 k-points) on 4 vCPUs (Intel Xeon).", "r²SCAN+rVV10+SOC single point with band energies, 2 runs (10 atoms, 3×3×3 k-mesh): 6 s (bands at 11 k-points) and 13 s (with a search for the band edges over many further k-points) on 16 vCPUs.", "Together these used 19 vCPU-minutes."]}}